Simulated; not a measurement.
{"formula": "C8H20AlNO", "space_group": "P-1", "property": "effective masses", "method": {"name": "r²SCAN+rVV10 without spin–orbit coupling or phonons, as the bare bands' conductivity masses, averaged over each edge's carriers at 300 K", "program": "The DFT code and BoltzTraP2 26.3.1"}, "notes": ["A carrier's mass is the harmonic mean over directions.", "The distance to the next band is the least at one k-point, among the states within 0.1 eV of the edge.", "Values are capped at 50 mₑ. A heavier mass is only rough, and the interpolation's noise can make it far too light.", "Coordinates of k are in the reciprocal axes of the conventional cell.", "The remaining notes are on the crystal's structure and ground state.", "In a crystal of molecules, the gap in r²SCAN+rVV10 was typically 35 to 45% narrower than by G₀W₀ in our tests."], "caution": "Some of these results are doubtful; see the notes after them.", "values": {"electron_mass_mₑ": 1.2, "electron_masses_by_direction_mₑ": {"at 21° from [1−11]": 0.67, "at 20° from [10−1]": 1.5, "at 11° from [111]": 2.7}, "electron_density_of_states_mass_mₑ": 1.4, "effective_density_of_conduction_states_at_300_K_per_cm3": 4e+19, "conduction_bottom_at": "Γ", "distance_to_the_next_conduction_band_eV": 0.37, "hole_mass_mₑ": 11, "hole_masses_by_direction_mₑ": {"at 5° from a": 4.8, "at 13° from the normal to the ab plane": 20, "at 10° from the normal to the ac plane": "over 50"}, "hole_density_of_states_mass_mₑ": 11, "effective_density_of_valence_states_at_300_K_per_cm3": 8.8e+20, "valence_top_at": "near k = (0.52, 0.2, 0.02)", "distance_to_the_next_valence_band_eV": 0.01}, "structure": {"cell": {"a": 7.793, "b": 8.065, "c": 9.274, "alpha": 67.19, "beta": 84.56, "gamma": 69.69}, "sites": [["N", "2i", 0.2442, 0.4278, 0.2089], ["H", "2i", 0.0331, 0.1918, 0.3932], ["H", "2i", 0.0405, 0.585, 0.3185], ["H", "2i", 0.0537, 0.797, 0.0365], ["H", "2i", 0.0923, 0.3037, 0.5025], ["H", "2i", 0.0806, 0.8919, 0.1714], ["H", "2i", 0.1641, 0.8318, 0.7917], ["H", "2i", 0.2043, 0.0583, 0.5453], ["H", "2i", 0.2495, 0.1219, 0.9344], ["H", "2i", 0.2745, 0.7852, 0.0802], ["H", "2i", 0.2799, 0.7056, 0.6728], ["H", "2i", 0.2619, 0.6926, 0.4116], ["H", "2i", 0.2587, 0.0758, 0.2053], ["H", "2i", 0.2792, 0.2672, 0.7431], ["H", "2i", 0.3158, 0.4427, 0.4967], ["H", "2i", 0.3837, 0.6578, 0.8509], ["H", "2i", 0.41, 0.231, 0.3967], ["H", "2i", 0.437, 0.2027, 0.8938], ["H", "2i", 0.4272, 0.9431, 0.3596], ["H", "2i", 0.4434, 0.5453, 0.3399], ["H", "2i", 0.4742, 0.109, 0.1839], ["Al", "2i", 0.1566, 0.4812, 0.9019], ["C", "2i", 0.1435, 0.7761, 0.1294], ["C", "2i", 0.1466, 0.1969, 0.45], ["C", "2i", 0.1727, 0.5858, 0.265], ["C", "2i", 0.2518, 0.6914, 0.7944], ["C", "2i", 0.2905, 0.2457, 0.8664], ["C", "2i", 0.2948, 0.2354, 0.3348], ["C", "2i", 0.3069, 0.5628, 0.3864], ["C", "2i", 0.3678, 0.0828, 0.2659], ["O", "2i", 0.0999, 0.446, 0.1082]], "relaxed_in": "r²SCAN+rVV10", "starting_structure": "a measured one from the Crystallography Open Database"}, "ground_state": {"method": "r²SCAN+rVV10", "program": "dft", "energy_above_hull_meV_per_atom": 201, "magnetic_order": "none"}, "notes_on_the_results": {"notes": ["Holes, whose edge lies at a point near k = (0.52, 0.2, 0.02): 4.82 mₑ at 5° from a, 20.4 at 13° from the normal to the ab plane and 76 at 10° from the normal to the ac plane, with a harmonic mean of 11.1. Their density-of-states mass, with all bands and valleys, is 10.7 mₑ. At the edge's own wavevector, the next band lies 0.11 eV lower. Among the states within 0.1 eV of the edge, that vertical distance falls to about 0.01 eV.", "The remaining notes are on the crystal's structure and ground state.", "Its volume ends 5% smaller than in the measured structure from which it began. The calculation leaves out thermal and zero-point expansion."], "on_the_method": {"known_error": "We have no test on crystals of molecules or on bands as narrow as its holes', whose masses depend strongly on the functional, and whose real carriers often hop as small polarons."}}, "run_times": {"this_property": ["r²SCAN+rVV10 single point with band energies, 6 runs (62 atoms, 18 k-points): from 7 s (bands at 1 k-point) to 30 s (bands at 320 k-points) on 16 vCPUs (AMD EPYC), summing to 2.1 min.", "BoltzTraP2, band interpolation and Boltzmann transport (62 atoms, 5 bands, 594 irreducible k-points): 5 s on 4 vCPUs (AMD EPYC).", "Together these used 34 vCPU-minutes."]}}